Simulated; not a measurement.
{"formula": "Li4Ca2MgSi2N6", "space_group": "C2/m", "property": "point defect", "of": {"defect": "Mg vacancy"}, "method": {"name": "r²SCAN supercell at one k-point, searched from several starting structures in PBEsol, corrected for its size, and set against HSE06's band edges", "program": "VASP 6.6.1, with our DFT code for the band edges and the permittivity, our DFT code for the search for higher spins, and pydefect 0.10.1 for the correction", "known_error": "This sort of defect wasn't checked systematically, but donors' levels deeper than 0.1 eV were 0.4 eV from measured ones on average, and anion vacancies' 0.6 eV, and localised holes were up to 0.8 eV too deep; formation energies were 0.5 eV off for Schottky and Frenkel pairs, nearly all in halides, and a like calculation of neutral oxygen vacancies was 0.8 eV off."}, "notes": ["Charges from +2 to −2 were calculated, in a supercell of 90 atoms whose images lie 9.8 Å apart. There, at one mean-value k-point, away from Γ, VASP relaxed 18 defect structures with PBEsol, and then, with r²SCAN, the best at each charge that the defect held. A relaxation stops, often at its first step in the second functional, once it is predicted to gain under 4 meV more in the first or 8 meV in the second, and that gain is counted. One that runs out of steps may have up to 50 meV left. The size correction (after Kumagai and Oba) uses a static permittivity of 10 to 31 by axis.", "At a charge of 0 or above, the vacancy's holes can bond the anions around it in many ways. So further starting structures brought those anions together, or moved one towards the empty site. The most promising new structures, if any, were also relaxed in r²SCAN, and count where it finds them clearly lower. A still lower one isn't ruled out.", "The remaining notes are on the crystal's structure and ground state.", "The gap in r²SCAN is typically 20 to 30% too narrow, by our tests."], "structure": {"cell": {"a": 5.876, "b": 9.774, "c": 5.597, "beta": 94.88}, "sites": [["Li", "8j", 0.1611, 0.1711, 0.6244], ["Ca", "4g", 0, 0.3221, 0], ["Mg", "2a", 0, 0, 0], ["Si", "4i", 0.3213, 0, 0.3674], ["N", "4i", 0.378, 0, 0.6873], ["N", "8j", 0.1776, 0.1442, 0.2521]], "relaxed_in": "r²SCAN", "starting_structure": "a calculated one from the Materials Project"}, "values": {"host_band_gap_eV": 4.59, "stable_charges": null, "transition_levels": [{"charges": "+2/0", "above_valence_band_eV": null, "below_conduction_band_eV": null}, {"charges": "0/-1", "above_valence_band_eV": null, "below_conduction_band_eV": null}, {"charges": "-1/-2", "above_valence_band_eV": null, "below_conduction_band_eV": null}], "formation_energy_with_fermi_level_at_valence_band_top_eV": {"+2": 3.9, "+1": 4.94, "0": null, "-1": null, "-2": null}, "formation_energy_with_fermi_level_in_mid_gap_eV": null, "growth_for_these_energies": {"favours_the_defect": "most", "chemical_potentials_from_elements_at_0_K_eV": {"Mg": -1.08}, "in_equilibrium_with": ["N₂ gas at 1000 K and 1 bar", "solid Li₂SiN₂ from our own calculations", "solid Li₄Ca₃Si₂N₆ from the Materials Project"]}, "opposite_growth": {"chemical_potentials_from_elements_at_0_K_eV": {"Mg": -0.04}, "in_equilibrium_with": ["solid CaMg₃SiN₄ from the Materials Project", "solid LiMg₂ from the Materials Project", "solid CaMgSi from the Materials Project"], "adds_to_formation_energy_eV": 1.04}, "unpaired_electrons": {"+2": 2, "0": 0, "-1": null, "-2": null}}, "ground_state": {"method": "r²SCAN", "program": "our DFT code", "energy_above_hull_meV_per_atom": 0, "magnetic_order": "none"}, "notes_on_the_results": {"notes": ["Aligned by the mean electrostatic potential, HSE06's valence-band top lies 0.61 eV below r²SCAN's, and its conduction-band bottom 0.18 eV above r²SCAN's, whose gap is 3.80 eV with the supercell's settings. Unless it is said below, a deep level stays put while those edges move, so its depth changes by that edge's shift.", "The level (0/−1) isn't settled, since if the localised hole comes out too deep, it comes out too near the valence band. At the level (−1/−2) the hole is localised on and around one N (one with 2 Ca, 3 Li and 1 Si neighbours). Its energy is taken from the orbital that it empties, in the distorted cell with that orbital filled, since r²SCAN would spread it out, and moves with the valence-band top from r²SCAN to HSE06. It isn't clear whether one of its orbitals shifts with a band edge from r²SCAN to HSE06, which leaves its donor level unsettled.", "At a charge of −2, its 4 nearest N (at first 2.19 Å away) move about 0.15 Å outwards, and its 2 nearest Si (at first 2.67 Å away) move about 0.05 Å inwards. At a charge of 0, its 4 nearest N (at first 2.19 Å away) move about 0.1 Å outwards, and its 2 nearest Si (at first 2.67 Å away) move by under 0.05 Å on average. At a charge of +2, with two unpaired electrons and 60% of the atoms' spin on one N, one N atom nearby moves 2.1 Å, into the empty site, and then has 1 N at 1.30 Å. At a charge of −1 the defect has the localised hole. 36% of its orbital is on one N, with 34% on another N nearby. The first N's bond to Si, of 1.71 Å, hardly changes, its 3 bonds to Li, of 2.00 to 2.06 Å, lengthen by 0.05 Å, and its 2 bonds to Ca, of 2.40 to 2.43 Å, lengthen by 0.08 Å.", "Where a closed shell's last filled and first empty orbitals lay close in energy and were at least partly localised, our DFT code relaxed it in r²SCAN both without spin and as a triplet. For the charge of +2, where they lay 0.60 eV apart, the triplet was then relaxed in VASP too, and there it lies 0.54 eV lower than the closed shell, and so takes its place. No state with opposed spins and no net moment was sought.", "This method gives each carrier all of its band edge's move from r²SCAN to HSE06, or none of it, though a carrier may really take a part. Carriers that several atoms near the defect share are given none, which may leave the calculated state too low at a charge of +2, +1 and 0. So the energy at a charge of 0 turns on that, and isn't settled. That leaves the list of stable charges and the levels (+2/0) and (0/−1) unsettled.", "By this method a hole also traps itself in the perfect crystal, by 0.39 eV, so no more than the rest of its depth binds it to the defect.", "These numbers aren't settled, and are only for information. The charges that came out stable are +2, 0, −1 and −2. With the Fermi level at the valence-band top, the formation energy came out at 4.41 eV at a charge of 0.", "N₂ is taken as no richer than at 1000 K and 1 bar, and all else is at 0 K. With the Fermi level near enough to the conduction-band bottom its energy is below zero, so it would form until it had pushed the Fermi level back.", "By this method, the last hole at a charge of +2 is bound hardly more deeply, if at all, than one that traps itself in the perfect crystal, which gains 0.39 eV with its self-interaction avoided. So it may belong or pass to the host, and that charge may not be stable. Each charge's spin was chosen at a k-point that splits degenerate levels, and in PBEsol unless another came close there or a triplet was run as above, so a higher one may be the true one. Only the nearest neighbours are listed, so longer bonds may be left out. HSE06 often makes so wide a gap too narrow, by a few tenths of an eV or, in the widest, by over 2 eV, so levels may lie further from one edge or both than is given, and one just inside the true gap may be missed. The edges' error also passes into the formation energies of charged states, and of those with a shallow or localised carrier.", "Separate calculations, on this crystal or similar ones, suggest that, at a charge of −1 or −2, the vacancy may have a lower structure than this search found, in which an atom of another element has left its own site for the empty one. So the values that this is estimated to change most aren't given, and others may be off by some tenths of an eV. The other values and notes are for the structures that were found, which may persist behind a barrier that wasn't calculated."]}, "run_times": {"this_property": ["Our DFT code, r²SCAN single point (15 atoms, 60 k-points): 8 s on 4 vCPUs (AMD EPYC).", "Our DFT code, HSE06 single point with band energies (15 atoms, 36 k-points, bands at 5 k-points): 34 s on 16 vCPUs (AMD EPYC).", "Our DFT code, r²SCAN single point with band energies (15 atoms, 126 k-points, bands at 4 k-points): 12 s on 4 vCPUs (AMD EPYC).", "Our DFT code, r²SCAN DFPT Γ-point phonons, permittivity and Born charges with their ground state (15 atoms, 60 k-points, further k-points of its own for the field's response): 26 s on 16 vCPUs (AMD EPYC).", "Our DFT code, r²SCAN DFPT Γ-point phonons with their ground state (15 atoms, 240 k-points): 39 s on 16 vCPUs (AMD EPYC).", "pydefect, finite-size charge corrections, 23 runs: 2 to 6 s each on 4 vCPUs, summing to 57 s.", "Our DFT code, r²SCAN relaxation of a supercell's atoms, to compare its spins, 2 runs (89 atoms, 1 k-point): 99 s (3 steps) and 6.0 min (spin-polarised, 8 steps) on 4 vCPUs (Intel Xeon).", "Its runs, timed or not, include those on the perfect crystal, and any on an element, but not those behind its hull of competing phases."]}}